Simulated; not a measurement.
{"formula": "H5As3O10", "space_group": "P-1", "property": "Seebeck coefficient against doping and temperature", "of": {"carriers": "holes"}, "method": {"name": "Boltzmann equation at a constant relaxation time, on r²SCAN's bands with spin–orbit coupling and without rVV10", "program": "The DFT code and BoltzTraP2 26.3.1", "known_error": "In our only tests with gaps over 1 eV in r²SCAN, on three oxides and TiCoSb, whose gaps reach 2.2 eV, it fell short of all 14 measured coefficients, typically by a third."}, "notes": ["BoltzTraP2 interpolated the bands from 225 k-points that symmetry leaves distinct, and misses further points near the edges by about 1 meV.", "Each mass is that of one parabolic band with as many holes and the same conductivity or Seebeck coefficient.", "The values without an axis are for grains of all orientations side by side. In so low a symmetry the axes are the conductivity's principal ones, which are found anew at each doping and temperature.", "While one sign of carrier conducts, the coefficient depends on how the relaxation time changes with energy, and not on its length. The second set of values has scattering in proportion to the density of states, which in doped crystals missed measurements by more, nearly always falling short, and sometimes had the wrong sign.", "Doping only moves the Fermi level in the static crystal's bands, which is crude at 10²¹ per cm³. Phonon drag and polarons are left out, and whether the crystal can be so doped or so heated isn't calculated.", "The remaining notes are on the crystal's structure and ground state.", "The gap in r²SCAN+rVV10 is typically 20 to 30% too narrow, by our tests."], "caution": "Some of these results are doubtful; see the notes after them.", "structure": {"cell": {"a": 4.666, "b": 5.645, "c": 7.128, "alpha": 100.49, "beta": 98.03, "gamma": 100.67}, "sites": [["H", "1a", 0, 0, 0], ["H", "2i", 0.2205, 0.6654, 0.8937], ["H", "2i", 0.439, 0.3009, 0.3293], ["As", "1f", 0.5, 0, 0.5], ["As", "2i", 0.1079, 0.2591, 0.7727], ["O", "2i", 0.0004, 0.794, 0.021], ["O", "2i", 0.1817, 0.735, 0.3979], ["O", "2i", 0.3228, 0.5515, 0.8169], ["O", "2i", 0.3341, 0.0633, 0.7229], ["O", "2i", 0.3096, 0.1986, 0.3945]], "relaxed_in": "r²SCAN+rVV10", "starting_structure": "a calculated one from the Materials Project"}, "values": {"net_doping_per_cm3": [1e+18, 1e+19, 1e+20, 1e+21], "seebeck_coefficient_microvolt_per_K": {"300 K": [762, 564, 366, 170], "600 K": [829, 630, 432, 236], "900 K": [866, 668, 469, 272]}, "seebeck_coefficient_with_scattering_by_density_of_states_microvolt_per_K": {"300 K": [736, 538, 341, 154], "600 K": [806, 608, 409, 213], "900 K": [844, 645, 447, 250]}, "seebeck_coefficient_by_axis_microvolt_per_K": {"best conducting": {"300 K": [771, 573, 375, 177], "600 K": [829, 630, 432, 234], "900 K": [859, 660, 462, 263]}, "second": {"300 K": [729, 530, 332, 139], "600 K": [821, 623, 426, 237], "900 K": [878, 680, 482, 287]}, "third": {"300 K": [770, 572, 373, 173], "600 K": [840, 642, 444, 246], "900 K": [887, 689, 491, 296]}}, "conductivity_over_relaxation_time_1e18_per_ohm_m_s": {"300 K": [0.003, 0.03, 0.3, 2.7], "600 K": [0.0022, 0.022, 0.22, 2.1], "900 K": [0.0018, 0.018, 0.18, 1.7]}, "conductivity_over_relaxation_time_by_axis_1e18_per_ohm_m_s": {"best conducting": {"300 K": [0.0061, 0.061, 0.61, 5.8], "600 K": [0.0047, 0.047, 0.47, 4.5], "900 K": [0.0038, 0.038, 0.38, 3.6]}, "second": {"300 K": [0.0019, 0.019, 0.18, 1.5], "600 K": [0.0012, 0.012, 0.11, 1.1], "900 K": [0.00095, 0.0095, 0.095, 0.92]}, "third": {"300 K": [0.00097, 0.0097, 0.096, 0.88], "600 K": [0.00078, 0.0078, 0.078, 0.73], "900 K": [0.00068, 0.0068, 0.068, 0.66]}}, "fermi_level_below_the_valence_band_top_eV": {"300 K": [-0.18, -0.12, -0.06, 0.01], "600 K": [-0.4, -0.28, -0.16, -0.04], "900 K": [-0.64, -0.47, -0.29, -0.1]}, "conductivity_mass_in_electron_masses": {"300 K": [9.4, 9.4, 9.5, 10], "600 K": [13, 13, 13, 13], "900 K": [16, 16, 16, 16]}, "seebeck_mass_in_electron_masses": {"300 K": [8.0, 8.0, 8.0, 7.4], "600 K": [6.7, 6.7, 6.7, 6.5], "900 K": [6.0, 6.0, 5.9, 5.8]}, "highest_power_factor_over_relaxation_time_1e10_W_per_m_K2_s": {"300 K": 7.9, "600 K": 12, "900 K": 13}, "doping_at_that_power_factor_per_cm3": {"300 K": 9e+20, "600 K": 1e+21, "900 K": 1e+21}, "seebeck_coefficient_at_that_power_factor_microvolt_per_K": {"300 K": 183, "600 K": 236, "900 K": 272}, "gap_of_these_bands_eV": 4.22}, "ground_state": {"method": "r²SCAN+rVV10", "program": "dft", "energy_above_hull_meV_per_atom": 0, "magnetic_order": "none"}, "notes_on_the_results": {"notes": ["The holes are so heavy that they may hop rather than move in bands, which the calculation assumes.", "The bands have a gap of 4.22 eV, against a gap of 4.22 eV without spin–orbit coupling.", "Within 0.3 eV of their top, the valence bands have maxima at the zone-boundary point k = (0, 0, 0.5) (one valley), at a point near k = (0.24, 0.1, −0.15) (2 valleys, 0.12 eV lower) and at a point near k = (0.35, 0.24, −0.08) (2 valleys, 0.28 eV lower). Here k is in the reciprocal axes of the conventional cell. Valleys with a barrier of under 15 meV between them count as one.", "The highest power factor is sought among the dopings of 10¹⁷ to 10²¹ per cm³ that give the coefficient the carriers' own sign, and leave the Fermi level within 0.5 eV of the gap. At 600 and 900 K it is still rising at one of those limits."]}, "run_times": {"this_property": ["r²SCAN single point (18 atoms, 60 k-points): 12 s on 4 vCPUs (AMD EPYC).", "r²SCAN single point (18 atoms, 240 k-points): 9 s on 16 vCPUs (AMD EPYC).", "r²SCAN single point with band energies, 2 runs (18 atoms, 60 k-points): 7 s (bands at 30 k-points) and 11 s (bands at 212 k-points) on 16 vCPUs (AMD EPYC).", "r²SCAN+SOC single point with band energies, 3 runs (18 atoms, 60 k-points): from 12 s (bands at 20 k-points) to 52 s (bands at 122 k-points) on 16 vCPUs (Intel Xeon), summing to 1.8 min.", "BoltzTraP2, band interpolation and Boltzmann transport (18 atoms, 10 bands, 225 irreducible k-points): 7 s on 4 vCPUs (AMD EPYC).", "BoltzTraP2, band interpolation and search for valleys (18 atoms, 10 bands, 225 irreducible k-points): 4 s on 4 vCPUs (AMD EPYC).", "Together these used 37 vCPU-minutes."]}}